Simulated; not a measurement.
{"formula": "Rb2NaNp3S8", "space_group": "Pc", "property": "effective masses", "method": {"name": "r²SCAN+rVV10 without spin–orbit coupling or phonons, as the bare bands' conductivity masses, averaged over each edge's carriers at 300 K", "program": "The DFT code and BoltzTraP2 26.3.1"}, "notes": ["A carrier's mass is the harmonic mean over directions.", "The distance to the next band is the least at one k-point, among the states within 0.1 eV of the edge.", "A density-of-states mass is that of one band with both spins which would hold as many carriers.", "The moments are held in their order, which a real crystal may have lost at 300 K. Another order, even of nearly the same energy, can halve or double a heavy mass.", "Values are capped at 50 mₑ. A heavier mass is only rough, and the interpolation's noise can make it far too light.", "In reality an actinide's 5f bands are much changed by spin–orbit coupling and by correlation, which are left out, so the figures for any edge that is made of them are only a rough guide.", "Coordinates of k are in the reciprocal axes of the conventional cell.", "The remaining notes are on the crystal's structure and ground state.", "A partly filled 5f shell has several states in r²SCAN, and a calculation can end in one that is up to 0.1 eV per atom above the lowest, with another gap and another ranking of the magnetic orders. An order of the 5f electrons can distort a crystal far more here than it really does: in our tests it strained a cubic one by 3.5%.", "The ground state's moments on neptunium are the spins alone, without the orbital moments that spin–orbit coupling brings. The real moments on neptunium, and their order, may be quite different, or they may vanish.", "r²SCAN puts the filled 5f levels of neptunium too high and the empty ones too low, so the real gap may be much wider than r²SCAN's.", "r²SCAN+rVV10 can choose the wrong magnetic order, or give one to a crystal that really has none."], "caution": "Some of these results are doubtful; see the notes after them.", "structure": {"cell": {"a": 8.088, "b": 8.027, "c": 13.892, "beta": 106.55}, "sites": [["Rb", "2a", 0, 0.2484, 0], ["Rb", "2a", 0.0046, 0.2514, 0.3394], ["Na", "2a", 0.5117, 0.2517, 0.421], ["Np", "2a", 0.4887, 0.2476, 0.9145], ["Np", "2a", 0.4963, 0.0031, 0.6671], ["Np", "2a", 0.4965, 0.4982, 0.6673], ["S", "2a", 0.3092, 0.2532, 0.7173], ["S", "2a", 0.3128, 0.0086, 0.9742], ["S", "2a", 0.3148, 0.4877, 0.978], ["S", "2a", 0.3175, 0.2574, 0.2105], ["S", "2a", 0.6783, 0.2597, 0.6295], ["S", "2a", 0.6781, 0.4815, 0.8555], ["S", "2a", 0.6795, 0.0149, 0.8588], ["S", "2a", 0.6809, 0.2516, 0.1141]], "relaxed_in": "r²SCAN+rVV10", "starting_structure": "a calculated one from the Alexandria database"}, "values": {"electron_mass_mₑ": 5.5, "electron_masses_by_direction_mₑ": {"along b": 3.2, "along c": 4.4, "normal to the bc plane": "over 50"}, "electron_density_of_states_mass_mₑ": 4.5, "effective_density_of_conduction_states_at_300_K_per_cm3": 2.4e+20, "conduction_bottom_at": "zone-boundary point k = (0.5, 0.5, 0)", "distance_to_the_next_conduction_band_of_its_spin_eV": 0.0, "distance_to_the_conduction_bottom_of_the_other_spin_eV": 1.04, "hole_mass_mₑ": 8.0, "hole_masses_by_direction_mₑ": {"along c": 3.3, "along b": 16, "normal to the bc plane": "over 50"}, "hole_density_of_states_mass_mₑ": 4.8, "effective_density_of_valence_states_at_300_K_per_cm3": 2.7e+20, "valence_top_at": "zone-boundary point k = (0, 0.5, 0)", "distance_to_the_next_valence_band_of_its_spin_eV": 0.0, "distance_to_the_valence_top_of_the_other_spin_eV": 0.76}, "ground_state": {"method": "r²SCAN+rVV10", "program": "dft", "energy_above_hull_meV_per_atom": 83, "magnetic_order": "ferromagnetic", "kind_of_order_is_decided_in_this_method": false}, "notes_on_the_results": {"notes": ["The conduction band comes within 0.02 eV of its bottom at the zone-boundary point k = (0, 0.5, 0) too.", "Electrons, whose edge lies at the zone-boundary point k = (0.5, 0.5, 0): 3.16 mₑ along b, 4.41 along c and over 670 normal to the bc plane, with a harmonic mean of 5.50. Their band comes within 0.02 eV of that edge at the zone-boundary point k = (0, 0.5, 0), where the gap counts as direct. Their density-of-states mass, that of one band with both spins which would hold as many carriers as all their valleys do, is 4.46 mₑ. At the edge's own wavevector, the next band of its spin lies 0.08 eV higher. Among the states within 0.1 eV of the edge, that vertical distance falls to zero. The other spin's edge lies about 1.04 eV higher.", "Holes, whose edge lies at the zone-boundary point k = (0, 0.5, 0): 3.29 mₑ along c, 15.6 along b and 130 normal to the bc plane, with a harmonic mean of 7.99. Their density-of-states mass, that of one band with both spins which would hold as many carriers as all their valleys do, is 4.83 mₑ. At the edge's own wavevector, the next band of its spin lies 0.08 eV lower. Among the states within 0.1 eV of the edge, that vertical distance falls to zero. The other spin's edge lies about 0.76 eV lower.", "HSE06 puts the valence top at zone-boundary point k = (0.5, 0, 0), so the holes' masses may differ from these.", "The gap of these bands, 0.61 eV, is well under HSE06's, 1.55, so their edges may be other states than the real ones, or have other shapes.", "The remaining notes are on the crystal's structure and ground state.", "The crystal's relaxation began in space group R3m with 14 atoms in the primitive cell, and didn't keep that symmetry.", "The magnetic order is undecided, since an order that lay near or below parallel spins in rougher runs has no final run on this structure."], "on_the_method": {"known_error": "We have no test on magnets or on bands as narrow as its electrons' and holes', whose masses depend strongly on the functional, and whose real carriers often hop as small polarons."}}, "run_times": {"this_property": ["r²SCAN+rVV10 single point with band energies, 7 runs (28 atoms, 48 k-points, spin-polarised): from 52 min (bands at 229 k-points) to 65 min (bands at 160 k-points) on 16 vCPUs (Intel Xeon), summing to 6.8 h.", "BoltzTraP2, band interpolation and Boltzmann transport (28 atoms, 19 bands, 438 irreducible k-points): 6 s on 4 vCPUs (AMD EPYC).", "Together these used 109 vCPU-hours."]}}